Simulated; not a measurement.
{"series": "Loss of NMe2 from M(NMe2) as a radical, in the gas", "what_changes": "the central atom, M", "about": "These values are gathered from the members' own records, and the series may have further members that aren't given here. A pair of members is compared in the methods that have both. The methods disagree on it if two put it in opposite orders, each by more than any stated margin, and it's otherwise too close to tell if one is within that margin. Signs are counted likewise. A percentage is null where the mean size is within the margin. Agreement between methods doesn't show that they're right.", "quantities": [{"quantity": "the reaction's enthalpy at 298 K, in kJ/mol", "methods_and_checks": [{"for": ["Li(NMe2)", "Zn(NMe2)", "Cd(NMe2)", "B(NMe2)", "Al(NMe2)", "Ga(NMe2)", "In(NMe2)", "Si(NMe2)", "Ge(NMe2)", "Sn(NMe2)", "Pb(NMe2)", "P(NMe2)", "As(NMe2)", "Sb(NMe2)", "Bi(NMe2)", "S(NMe2)", "Se(NMe2)", "Te(NMe2)"], "about": "Single points, in Gaussian bases, on PBE0-D3(BJ) structures, with shared vibrational and spin–orbit terms. CCSD(T) is in a triple-zeta basis, with MP2's correction to quadruple zeta. A member may never have been made. The check that follows covers only the members that are marked as within it. On 36 measured main-group bond enthalpies (nearly all to H, halogens or alkyls, and none of them to Ga or In), ωB97M-V is off by a mean of 10 kJ/mol (3.1%), and passes the marks that were set beforehand."}, {"for": ["Ti(NMe2)", "Zr(NMe2)", "Hf(NMe2)", "Ta(NMe2)", "Cu(NMe2)", "Ag(NMe2)"], "about": "Single points, in Gaussian bases, on PBE0-D3(BJ) structures, with shared vibrational and spin–orbit terms. CCSD(T) is in a triple-zeta basis, with MP2's correction to quadruple zeta. A member may never have been made. The check that follows covers only the members that are marked as within it. On 30 measured transition metals' bond enthalpies (nearly all to F, Cl or methyl, and none of them to Zr or Hf), ωB97M-V is off by a mean of 18 kJ/mol (4.8%), and passes the marks that were set beforehand."}], "members": [{"member": "Li(NMe2)", "ωB97M-V": 241.9, "PBE0-D3(BJ)": 217.5, "r²SCAN-D4": 213.3, "ωB97M(2)": 237.1, "CCSD(T)": 243.4}, {"member": "Ti(NMe2)", "note": "The methods disagree on the spin of Ti: the quintet is lower in r²SCAN-D4. Every value is for the triplet. The DFT code warned of Ti(NMe2) in CCSD(T) (other roots), so that method's value is less sure.", "ωB97M-V": 263.2, "PBE0-D3(BJ)": 303.5, "r²SCAN-D4": 329.0, "ωB97M(2)": 273.6, "CCSD(T)": 269.8}, {"member": "Zr(NMe2)", "note": "The methods disagree on the spin of Zr(NMe2): the quartet is lower in r²SCAN-D4. Every value is for the doublet. Zr has a degenerate ground state, whose spin–orbit lowering (about 9 kJ/mol to first order) is treated only roughly, and may be missed in part or wholly. Every method shares that error. The methods disagree on the spin of Zr: the quintet is lower in PBE0-D3(BJ) and r²SCAN-D4. Every value is for the triplet.", "ωB97M-V": 328.4, "PBE0-D3(BJ)": 334.9, "r²SCAN-D4": 327.8, "ωB97M(2)": 339.4, "CCSD(T)": 344.5}, {"member": "Hf(NMe2)", "note": "Hf has a degenerate ground state, whose spin–orbit lowering (about 37 kJ/mol to first order) is treated only roughly, and may be missed in part or wholly. Every method shares that error.", "ωB97M-V": 335.8, "PBE0-D3(BJ)": 337.4, "r²SCAN-D4": 334.0, "ωB97M(2)": 353.1, "CCSD(T)": 353.9}, {"member": "Ta(NMe2)", "note": "Ta has a degenerate ground state, whose spin–orbit lowering (about 47 kJ/mol to first order) is treated only roughly, and may be missed in part or wholly. Every method shares that error. The DFT code warned of Ta(NMe2) in CCSD(T) (reference not lowest), so that method's value is less sure.", "ωB97M-V": 291.4, "PBE0-D3(BJ)": 308.0, "r²SCAN-D4": 321.0, "ωB97M(2)": 313.9, "CCSD(T)": 310.2}, {"member": "Cu(NMe2)", "note": "The DFT code warned of Cu in CCSD(T) (reference not lowest), so that method's value is less sure.", "ωB97M-V": 185.1, "PBE0-D3(BJ)": 168.9, "r²SCAN-D4": 189.8, "ωB97M(2)": 199.7, "CCSD(T)": 206.6}, {"member": "Ag(NMe2)", "ωB97M-V": 116.8, "PBE0-D3(BJ)": 101.5, "r²SCAN-D4": 110.0, "ωB97M(2)": 119.4, "CCSD(T)": 125.2}, {"member": "Zn(NMe2)", "ωB97M-V": 36.3, "PBE0-D3(BJ)": 42.5, "r²SCAN-D4": 50.5, "ωB97M(2)": 48.8, "CCSD(T)": 49.9}, {"member": "Cd(NMe2)", "note": "CCSD(T) is unsure for Cd(NMe2), whose T1 diagnostic is 0.040.", "ωB97M-V": 7.4, "PBE0-D3(BJ)": 16.2, "r²SCAN-D4": 23.3, "ωB97M(2)": 8.9, "CCSD(T)": 6.5}, {"member": "B(NMe2)", "ωB97M-V": 512.9, "PBE0-D3(BJ)": 498.8, "r²SCAN-D4": 485.7, "ωB97M(2)": 512.5, "CCSD(T)": 496.3}, {"member": "Al(NMe2)", "ωB97M-V": 373.1, "PBE0-D3(BJ)": 353.7, "r²SCAN-D4": 347.4, "ωB97M(2)": 375.0, "CCSD(T)": 368.3}, {"member": "Ga(NMe2)", "ωB97M-V": 298.9, "PBE0-D3(BJ)": 292.7, "r²SCAN-D4": 290.0, "ωB97M(2)": 310.4, "CCSD(T)": 308.3}, {"member": "In(NMe2)", "note": "In has a degenerate ground state, whose spin–orbit lowering (about 19 kJ/mol to first order) is treated only roughly, and may be missed in part or wholly. Every method shares that error.", "ωB97M-V": 236.3, "PBE0-D3(BJ)": 230.6, "r²SCAN-D4": 227.3, "ωB97M(2)": 246.7, "CCSD(T)": 244.4}, {"member": "Si(NMe2)", "ωB97M-V": 385.6, "PBE0-D3(BJ)": 378.8, "r²SCAN-D4": 372.3, "ωB97M(2)": 386.0, "CCSD(T)": 381.7}, {"member": "Ge(NMe2)", "ωB97M-V": 300.9, "PBE0-D3(BJ)": 301.0, "r²SCAN-D4": 300.5, "ωB97M(2)": 313.2, "CCSD(T)": 309.0}, {"member": "Sn(NMe2)", "note": "Sn has a degenerate ground state, whose spin–orbit lowering (about 31 kJ/mol to first order) is treated only roughly, and may be missed in part or wholly. Every method shares that error.", "ωB97M-V": 227.5, "PBE0-D3(BJ)": 226.3, "r²SCAN-D4": 224.6, "ωB97M(2)": 239.5, "CCSD(T)": 235.9}, {"member": "Pb(NMe2)", "note": "Pb has a degenerate ground state, whose spin–orbit lowering (about 110 kJ/mol to first order) is treated only roughly, and may be missed in part or wholly. Every method shares that error.", "ωB97M-V": 134.9, "PBE0-D3(BJ)": 135.1, "r²SCAN-D4": 132.4, "ωB97M(2)": 148.1, "CCSD(T)": 146.2}, {"member": "P(NMe2)", "ωB97M-V": 295.2, "PBE0-D3(BJ)": 277.4, "r²SCAN-D4": 264.2, "ωB97M(2)": 282.9, "CCSD(T)": 273.3}, {"member": "As(NMe2)", "note": "In ωB97M-V, As(NMe2) is a mixture of spins (⟨S²⟩ is 0.54, against 0.00 for a pure singlet), and its energy isn't corrected for that. The methods disagree on the spin of As(NMe2): the triplet is lower in PBE0-D3(BJ) and r²SCAN-D4. Every value is for the singlet.", "ωB97M-V": 214.1, "PBE0-D3(BJ)": 209.9, "r²SCAN-D4": 203.3, "ωB97M(2)": 221.5, "CCSD(T)": 205.6}, {"member": "Sb(NMe2)", "note": "In ωB97M-V the broken-symmetry singlet (a mixture of spins, with ⟨S²⟩ = 0.74 in ωB97M-V) of Sb(NMe2) is only 7 kJ/mol higher, which is too little to be sure of its spin.", "ωB97M-V": 184.5, "PBE0-D3(BJ)": 183.2, "r²SCAN-D4": 175.1, "ωB97M(2)": 189.8, "CCSD(T)": 179.0}, {"member": "Bi(NMe2)", "note": "In ωB97M-V the broken-symmetry singlet (a mixture of spins, with ⟨S²⟩ = 0.79 in ωB97M-V) of Bi(NMe2) is only 10 kJ/mol higher, which is too little to be sure of its spin.", "ωB97M-V": 143.0, "PBE0-D3(BJ)": 141.7, "r²SCAN-D4": 131.8, "ωB97M(2)": 149.6, "CCSD(T)": 141.6}, {"member": "S(NMe2)", "ωB97M-V": 321.0, "PBE0-D3(BJ)": 317.3, "r²SCAN-D4": 309.4, "ωB97M(2)": 316.9, "CCSD(T)": 304.3}, {"member": "Se(NMe2)", "ωB97M-V": 238.3, "PBE0-D3(BJ)": 245.2, "r²SCAN-D4": 238.7, "ωB97M(2)": 250.6, "CCSD(T)": 238.4}, {"member": "Te(NMe2)", "note": "Te has a degenerate ground state, whose spin–orbit lowering (about 27 kJ/mol to first order) is treated only roughly, and may be missed in part or wholly. Every method shares that error.", "ωB97M-V": 181.6, "PBE0-D3(BJ)": 187.4, "r²SCAN-D4": 177.4, "ωB97M(2)": 195.2, "CCSD(T)": 185.4}], "agreement": {"margin": 4.0, "all methods": {"on_each_member's_sign": {"agree": 24, "disagree": 0}, "on_each_pair's_order": {"agree": 250, "disagree": 16, "too_close_to_tell": 10}}, "PBE0-D3(BJ) against ωB97M-V": {"on_each_member's_sign": {"agree": 24, "disagree": 0}, "on_each_pair's_order": {"agree": 260, "disagree": 6, "too_close_to_tell": 10}, "mean_difference": -1.86, "mean_absolute_difference_as_percent_of_the_mean_size": 3.9, "mean_absolute_difference_in_changes_between_members_as_percent_of_their_mean_size": 11.4}, "r²SCAN-D4 against ωB97M-V": {"on_each_member's_sign": {"agree": 24, "disagree": 0}, "on_each_pair's_order": {"agree": 255, "disagree": 10, "too_close_to_tell": 11}, "mean_difference": -3.14, "mean_absolute_difference_as_percent_of_the_mean_size": 5.7, "mean_absolute_difference_in_changes_between_members_as_percent_of_their_mean_size": 16.2}, "ωB97M(2) against ωB97M-V": {"on_each_member's_sign": {"agree": 24, "disagree": 0}, "on_each_pair's_order": {"agree": 261, "disagree": 1, "too_close_to_tell": 14}, "mean_difference": 7.4, "mean_absolute_difference_as_percent_of_the_mean_size": 3.8, "mean_absolute_difference_in_changes_between_members_as_percent_of_their_mean_size": 7.1}, "CCSD(T) against ωB97M-V": {"on_each_member's_sign": {"agree": 24, "disagree": 0}, "on_each_pair's_order": {"agree": 258, "disagree": 3, "too_close_to_tell": 15}, "mean_difference": 3.07, "mean_absolute_difference_as_percent_of_the_mean_size": 4.0, "mean_absolute_difference_in_changes_between_members_as_percent_of_their_mean_size": 10.5}}}, {"quantity": "the length of the bond that breaks, in Å", "methods_and_checks": ["Relaxed in PBE0-D3(BJ), in the DFT code. On 33 measured gas-phase bond lengths, PBE0-D3(BJ) is off by a mean of 0.009 Å (0.5%), and passes the marks that were set beforehand."], "members": [{"member": "Li(NMe2)", "PBE0-D3(BJ)": 1.737}, {"member": "Ti(NMe2)", "PBE0-D3(BJ)": 1.914}, {"member": "Zr(NMe2)", "PBE0-D3(BJ)": 1.971}, {"member": "Hf(NMe2)", "PBE0-D3(BJ)": 1.968}, {"member": "Ta(NMe2)", "PBE0-D3(BJ)": 1.917}, {"member": "Cu(NMe2)", "PBE0-D3(BJ)": 1.811}, {"member": "Ag(NMe2)", "PBE0-D3(BJ)": 2.063}, {"member": "Zn(NMe2)", "PBE0-D3(BJ)": 1.901}, {"member": "Cd(NMe2)", "PBE0-D3(BJ)": 2.363}, {"member": "B(NMe2)", "PBE0-D3(BJ)": 1.371}, {"member": "Al(NMe2)", "PBE0-D3(BJ)": 1.804}, {"member": "Ga(NMe2)", "PBE0-D3(BJ)": 1.873}, {"member": "In(NMe2)", "PBE0-D3(BJ)": 2.089}, {"member": "Si(NMe2)", "PBE0-D3(BJ)": 1.71}, {"member": "Ge(NMe2)", "PBE0-D3(BJ)": 1.818}, {"member": "Sn(NMe2)", "PBE0-D3(BJ)": 2.028}, {"member": "Pb(NMe2)", "PBE0-D3(BJ)": 2.125}, {"member": "P(NMe2)", "PBE0-D3(BJ)": 1.648}, {"member": "As(NMe2)", "PBE0-D3(BJ)": 1.786}, {"member": "Sb(NMe2)", "PBE0-D3(BJ)": 2.015}, {"member": "Bi(NMe2)", "PBE0-D3(BJ)": 2.121}, {"member": "S(NMe2)", "PBE0-D3(BJ)": 1.632}, {"member": "Se(NMe2)", "PBE0-D3(BJ)": 1.782}, {"member": "Te(NMe2)", "PBE0-D3(BJ)": 1.976}]}]}